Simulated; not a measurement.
{"formula": "Cd4Te2SeS", "space_group": "I-42m", "property": "large polarons", "method": {"name": "r²SCAN+rVV10, by Fröhlich's model and Feynman's solution of it, from the band masses, the Born charges and the vibrations at Γ, with the response to a field in r²SCAN", "program": "dft", "known_error": "In our tests on six simple semiconductors and halides, the electrons' coupling lay within 20% of the value that follows from measurements in five (listed by Devreese, arXiv:cond-mat/0004497) and was half of it in CuCl (whose measured phonon we took from memory), and holes, edges of d or f bands and compounds of Pb, Bi or Po weren't tested."}, "notes": ["Spin–orbit coupling is left out. Where an edge is made of the levels of Te or Se, other than s levels, it can change that carrier's mass severalfold, and the other values change with the mass.", "Masses are in electron masses, at the polar phonons' energy from each band edge, and α is the Fröhlich coupling. The model leaves out short-range forces, which can trap a carrier whatever its α.", "The remaining notes are on the crystal's structure and ground state.", "Without spin–orbit coupling, a narrow gap in r²SCAN+rVV10 of a compound of Sb, Te, Hg or Tl can be too wide as well as too narrow.", "With spin–orbit coupling a gap in r²SCAN+rVV10 is usually too narrow, so it needn't be nearer the real one than the gap without."], "caution": "Some of these results are doubtful; see the notes after them.", "values": {"electron_frohlich_coupling": 0.352, "electron_polaron_binding_meV": 9.0, "electron_polaron_mass_m_e": 0.11, "hole_frohlich_coupling": 0.803, "hole_polaron_binding_meV": 21, "hole_polaron_mass_m_e": 0.56, "mean_longitudinal_polar_phonon_meV": 26}, "structure": {"cell": {"a": 6.262, "c": 12.422}, "sites": [["Cd", "8i", 0.2426, 0.2426, 0.3871], ["Te", "4d", 0, 0.5, 0.25], ["Se", "2a", 0, 0, 0], ["S", "2b", 0, 0, 0.5]], "relaxed_in": "r²SCAN+rVV10", "starting_structure": "a calculated one from the Alexandria database"}, "ground_state": {"method": "r²SCAN+rVV10", "program": "dft", "energy_above_hull_meV_per_atom": 26, "magnetic_order": "none"}, "notes_on_the_results": {"notes": ["ε∞ is 6.89 and ε₀ is 10.3, and 1/ε∞ − 1/ε₀, as a mean over directions, is 0.0479. The longitudinal polar modes that screen most lie between 20 and 33 meV.", "Electrons, at Γ: the conductivity mass is 0.10, and α uses ⟨√m⟩² = 0.10. Summed over the polar modes, α is 0.35, and with a mean phonon of 26 meV the length √(ħ/2mω) is 38.7 Å. The polaron is bound by 9.0 meV, and its mass is 0.11.", "Holes, at Γ: the conductivity mass is 0.48, and α uses ⟨√m⟩² = 0.52, over 2 bands. Summed over the polar modes, α is 0.80, and with a mean phonon of 26 meV the length √(ħ/2mω) is 16.9 Å. The polaron is bound by 20.7 meV, and its mass is 0.56. With the band's anisotropy, the coupling is taken to add to the polaron's mass as α = 0.92 would in a round band. By direction and band, the masses run from about 0.087 to 3.5 or more, so one mass stands for them only roughly.", "With so narrow a calculated gap, ε∞ and a light band's mass can be far off, and the polarons' values with them."]}, "run_times": {"this_property": ["r²SCAN+rVV10 finite-difference Γ-point phonons with their ground state (8 atoms, 5×5×5 k-mesh): 50 s on 16 vCPUs (AMD EPYC).", "r²SCAN DFPT permittivity and Born charges with their ground state (8 atoms, 5×5×5 k-mesh, 9×9×9 k-mesh for the density and further k-points of its own for the field's response): 2.9 min on 4 vCPUs (Intel Xeon 6975P-C).", "r²SCAN+rVV10 single point with band energies, 2 runs (8 atoms, 5×5×5 k-mesh): 13 s (bands at 5 k-points) and 25 s (bands at 49 k-points) on 4 vCPUs (AMD EPYC).", "Together these used 28 vCPU-minutes."]}}